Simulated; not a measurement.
{"formula": "Ba3WO6", "space_group": "Fm-3m", "property": "Seebeck coefficient against doping and temperature", "of": {"carriers": "holes"}, "method": {"name": "Boltzmann equation at a constant relaxation time, on HSE06's bands with spin–orbit coupling, as our own script fitted them to its levels and r²SCAN's", "program": "The DFT code and BoltzTraP2 26.3.1"}, "notes": ["BoltzTraP2 interpolated the bands from 119 k-points that symmetry leaves distinct, and misses further points near the edges by about 2 meV.", "Each mass is that of one parabolic band with as many holes and the same conductivity or Seebeck coefficient.", "While one sign of carrier conducts, the coefficient depends on how the relaxation time changes with energy, and not on its length. The second set of values has scattering in proportion to the density of states, which in doped crystals missed measurements by more, nearly always falling short, and sometimes had the wrong sign.", "Doping only moves the Fermi level in the static crystal's bands, which is crude at 10²¹ per cm³. Phonon drag and polarons are left out, and whether the crystal can be so doped or so heated isn't calculated.", "The remaining notes are on the crystal's structure and ground state.", "A real form can lie above another if it is made at high pressure or temperature. DFT can also misrank two forms, as r²SCAN puts rutile above anatase, and hcp Co above bcc.", "In a wide-gap oxide of Ti, V, Nb, Ta, Mo or W, the gap in r²SCAN is typically 0 to 15% below the measured edge of absorption, by our tests."], "caution": "Some of these results are doubtful; see the notes after them.", "structure": {"cell": {"a": 8.852}, "sites": [["Ba", "4a", 0, 0, 0], ["Ba", "8c", 0.25, 0.25, 0.25], ["W", "4b", 0.5, 0.5, 0.5], ["O", "24e", 0.2831, 0, 0]], "relaxed_in": "r²SCAN", "starting_structure": "a calculated one from the Materials Project"}, "values": {"net_doping_per_cm3": [1e+18, 1e+19, 1e+20, 1e+21], "seebeck_coefficient_microvolt_per_K": {"300 K": [827, 628, 430, 234], "600 K": [881, 682, 484, 285], "900 K": [908, 710, 511, 312]}, "seebeck_coefficient_with_scattering_by_density_of_states_microvolt_per_K": {"300 K": [782, 584, 389, 209], "600 K": [867, 669, 470, 274], "900 K": [906, 708, 510, 312]}, "conductivity_over_relaxation_time_1e18_per_ohm_m_s": {"300 K": [0.0086, 0.086, 0.86, 8.5], "600 K": [0.0079, 0.079, 0.79, 7.9], "900 K": [0.0072, 0.072, 0.72, 7.1]}, "fermi_level_below_the_valence_band_top_eV": {"300 K": [-0.18, -0.12, -0.06, 0.01], "600 K": [-0.41, -0.29, -0.18, -0.05], "900 K": [-0.66, -0.48, -0.31, -0.12]}, "conductivity_mass_in_electron_masses": {"300 K": [3.3, 3.3, 3.3, 3.3], "600 K": [3.5, 3.5, 3.5, 3.6], "900 K": [3.9, 3.9, 3.9, 4.0]}, "seebeck_mass_in_electron_masses": {"300 K": [13, 13, 13, 13], "600 K": [10, 10, 10, 9.7], "900 K": [8.2, 8.3, 8.2, 8.1]}, "highest_power_factor_over_relaxation_time_1e10_W_per_m_K2_s": {"300 K": 47, "600 K": 64, "900 K": 69}, "doping_at_that_power_factor_per_cm3": {"300 K": 1e+21, "600 K": 1e+21, "900 K": 1e+21}, "seebeck_coefficient_at_that_power_factor_microvolt_per_K": {"300 K": 234, "600 K": 285, "900 K": 312}, "gap_of_these_bands_eV": 4.08}, "ground_state": {"method": "r²SCAN", "program": "dft", "energy_above_hull_meV_per_atom": 106, "magnetic_order": "none"}, "notes_on_the_results": {"notes": ["The bands are r²SCAN's, corrected by a fit to HSE06's own levels at 47 k-points. Near the edges the fit misses a point that is left out of it by about 6 meV, on average.", "The bands have a gap of 4.08 eV, against a gap of 3.13 eV in r²SCAN with spin–orbit coupling.", "Within 0.3 eV of their top, the valence bands have maxima at Γ (one valley, shared by 3 bands), at X (3 valleys, 0.05 eV lower), at W (6 valleys, 0.12 eV lower), at Γ (one valley, shared by 2 bands, 0.15 eV lower) and further off at other points. Valleys with a barrier of under 15 meV between them count as one.", "The highest power factor is sought among the dopings of 10¹⁷ to 10²¹ per cm³ that give the coefficient the carriers' own sign, and leave the Fermi level within 0.5 eV of the gap. At 300, 600 and 900 K it is still rising at one of those limits.", "The remaining notes are on the crystal's structure and ground state.", "The crystal lies 106 meV per atom above another structure of this formula, one built by analogy with a form of Sr₃WO₆, in space group P1."], "on_the_method": {"known_error": "In our only tests with gaps over 1 eV in r²SCAN, on three oxides and TiCoSb, whose gaps reach 2.2 eV, it fell short of all 14 measured coefficients, typically by a third."}}, "run_times": {"this_property": ["r²SCAN+SOC single point with band energies, 3 runs (10 atoms, 4×4×4 k-mesh): from 8 s (bands at 16 k-points) to 15 s (bands at 71 k-points) on 16 vCPUs (AMD EPYC), summing to 35 s.", "r²SCAN+SOC single point with band energies (10 atoms, 4×4×4 k-mesh, bands at 4 k-points): 11 s on 4 vCPUs (AMD EPYC).", "Gaussian-process model of a hybrid's correction to the bands, 3 runs: 2 s each on 4 vCPUs (AMD EPYC), summing to 6 s.", "HSE06+SOC single point with band energies, 2 runs (10 atoms, 3×3×3 k-mesh, light settings): 71 s (bands at 19 k-points) and 93 s (bands at 24 k-points) on 16 vCPUs (AMD EPYC).", "BoltzTraP2, band interpolation and Boltzmann transport (10 atoms, 12 bands, 119 irreducible k-points): 9 s on 4 vCPUs (AMD EPYC).", "BoltzTraP2, band interpolation and search for valleys (10 atoms, 12 bands, 119 irreducible k-points): 4 s on 4 vCPUs (AMD EPYC).", "Together these used 55 vCPU-minutes."]}}